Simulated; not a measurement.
{"formula": "V2RuIr", "space_group": "Amm2", "property": "Mössbauer parameters", "of": {"nucleus": "193Ir"}, "method": {"name": "r²SCAN", "program": "dft", "known_error": "These runs use the DFT code's usual PAW data, as the ground state did."}, "notes": ["The hyperfine field rests on the calculated magnetic order, leaves out its orbital and dipolar parts, which can be as large, and isn't given as a value. It has hardly been tested at this nucleus, and may be several times off.", "Spin–orbit coupling is left out, which can move the gradients at and beside Ir. In our tests it moved some heavy elements' by next to nothing, and Bi's in Bi₂Se₃ by over half.", "The gradients are those of the magnetic state, whose order, uneven filling of the orbitals or slight distortion can give a site a gradient or an asymmetry that the structure's symmetry forbids.", "Where the asymmetry is near 1, the signs and Vzz's axis say little.", "The remaining notes are on the crystal's structure and ground state.", "r²SCAN can give a metal moments that are too large, or that the real one lacks, and can choose the wrong order."], "values": {"sites": {"Ir": {"isomer_shift_mm_per_s": 1.55, "quadrupole_splitting_mm_per_s": -0.72, "Vzz_1e21_V_per_m2": -4.09, "asymmetry": 0.96, "Vzz_axis": "towards a neighbouring V", "contact_hyperfine_field_T": null}}}, "structure": {"cell": {"a": 4.093, "b": 6.736, "c": 7.882}, "sites": [["V", "2a", 0, 0, 0], ["V", "2a", 0, 0, 0.4391], ["V", "2b", 0.5, 0, 0.1908], ["V", "2b", 0.5, 0, 0.7548], ["Ru", "4d", 0, 0.2221, 0.722], ["Ir", "4e", 0.5, 0.2189, 0.4732]], "relaxed_in": "r²SCAN", "starting_structure": "a calculated one from the Open Quantum Materials Database"}, "ground_state": {"method": "r²SCAN", "program": "dft", "energy_above_hull_meV_per_atom": 18, "magnetic_order": "antiferromagnetic"}, "notes_on_the_results": {"notes": ["The parameters are for atoms at rest. Velocities are for the γ ray of 73 keV. The splitting has the sign of eQVzz, for the ground level's tabulated quadrupole moment Q of +751 mb (Stone, IAEA, INDC(NDS)-0833, 2021).", "At Ir the calculation gives a contact hyperfine field of zero.", "By Löwdin's projections in the DFT code, Ir's d orbitals hold 7.92 electrons, and dxy + dx²−y² − (dxz + dyz)/2 − dz² is −0.04, with z along the axis of Vzz. These counts move charge from anions to cations, so they compare only between sites with like neighbours, and to about 0.03 electron. A positive imbalance makes Vzz more positive, but uneven p orbitals, which aren't counted, often outweigh it.", "The isomer shift is against Ir metal, from the density at the nucleus by a straight line that is fitted to the measured shifts of 7 sites. So few sites make the known error itself unsure, and five of them are complex ions, which we calculated in salts of our own choice."]}, "run_times": {"this_property": ["r²SCAN single point with electric field gradients (16 atoms, 864 k-points, spin-polarised): 2.8 min on 16 vCPUs (Intel Xeon).", "r²SCAN single point with electric field gradients on a coarser k-mesh as a check (16 atoms, 384 k-points, spin-polarised): 2.5 min on 16 vCPUs (Intel Xeon).", "r²SCAN single point (16 atoms, 384 k-points, spin-polarised): 2.2 min on 16 vCPUs (AMD EPYC).", "Together these used 2.0 vCPU-hours."]}}